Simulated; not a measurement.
{"title": "SiH₃CH₃(g) → SiH₂CH₃* + H*, at the two atoms of one dimer (bare Si and bare Sn) on Si(001)-2×1", "sort": "dissociative adsorption", "process": "epitaxy on Si from the vapour, or its doping, pretreatment or contamination", "equation": "SiH₃CH₃(g) → SiH₂CH₃* + H*", "surface": "Si(001)-2×1: rows of dimers, eight to a cell. It is clean. The site is the two atoms of one dimer (Si and Sn), which are bare. In the equation, * marks a group on the surface.", "molecules": ["methylsilane"], "series": [{"series": "dissociative adsorption, as the site's atoms change (reaction: SiH₃CH₃(g) → SiH₂CH₃* + H*; crystal: Si; face: (001)-2×1; cover of the other sites: none; site: the two atoms of one dimer)", "what_changes": "the site's atoms", "here": "at the two atoms of one dimer (bare Si and bare Sn)"}, {"series": "dissociative adsorption, as the reaction changes (crystal: Si; face: (001)-2×1; cover of the other sites: none; at the two atoms of one dimer (bare Si and bare Sn))", "what_changes": "the reaction", "here": "SiH₃CH₃(g) → SiH₂CH₃* + H*"}], "method": {"slab": "The slab has 7 atomic layers, and was built at the bulk's r²SCAN+rVV10 lattice constants. Its lowest two layers are held, as is the underside's ending of H. The top's reconstruction and cover were chosen, and weren't tested against others. For this record DFT relaxed all but the 64 held atoms of the slab's 144 (SnSi₁₁₁H₃₂), in a periodic cell of 15.37 by 15.37 Å at 90° (2.36 nm²) that is 25 Å high.", "dft": "Plane-wave PAW DFT in our DFT code, with a cutoff of 510 eV (around which the plane waves fade out), the single k-point (0.25, 0.25), Gaussian smearing of 0.02 eV and a dipole correction. Each gas is one molecule in a box, at the same cutoff. Structures were converged on r²SCAN+rVV10's own forces, to 0.03 eV/Å unless a doubt says otherwise, by our optimiser, in which a learned potential only chooses the next point. Each energy is then a single point with a search for lower electronic states, magnetic ones included. The values in HSE06-D3(BJ), rev-vdW-DF2 and RPBE are such single points on r²SCAN+rVV10's structures, and not those methods' own minima or saddles. RPBE has no dispersion term, so can put a state that dispersion binds, as it does a large adsorbed molecule, far too high.", "search": "Paths were searched with the potential PET-MAD (PET-MAD-S 1.6, learned from r²SCAN without spin), with D3(BJ) added. From 2 choices of reacting atoms it relaxed 256 poses with the bonds half made, tried to climb from 49 of them to saddles, and drove the bonds from 52 other starts, and found 48 paths, repeats included. The choices were of these sorts: SiH₂CH₃ goes to the Si atom and H to the Sn atom; SiH₂CH₃ goes to the Sn atom and H to the Si atom. Some of those tries were on this slab with its other bare atoms of group IV capped by H, since the potential can let them catch the fragments. A saddle from there was only a first guess on the bare slab. 4 of the lowest paths were then tried in DFT. The record gives one that runs downhill from the gas if there is one, and otherwise the lowest, preferring those without side reactions. Each saddle has a negative curvature in DFT, and was followed down on both sides. A lower path, or another reaction altogether, may exist. Any barrier between the gas and the path's start wasn't searched for in DFT.", "zero_point_terms": "They are harmonic, from the vibrations of 14 atoms at and around the reacting bonds, with all the others held. Each is for r²SCAN+rVV10's own states, and needn't suit a method whose value is between others.", "warnings": "The optimiser's points go through the program's interface for dynamics, which can warn of a trajectory's energy whenever the search jumps to an unrelated structure. A real change of electronic state at a given structure shows against its single point, and is then listed as a doubt."}, "known_errors": ["This sort of step missed our check against measurements. Against 3 measured activation energies of hydrides' and HCl's sticking on Si(001) and Ge(001), with zero-point terms added and the lowest of our mechanisms for each, r²SCAN+rVV10 was off by 0.33 eV on average (98% of their mean size), and too low in each. On the same structures the error was 0.26 eV (77%) in HSE06-D3(BJ), 0.21 eV (62%) in rev-vdW-DF2, 0.19 eV (57%) in RPBE. An apparent activation energy of sticking is only a rough measure of the saddle's energy from the gas.", "In 94 random steps of this kind, a second search with two to four times the tries found a path more than 0.1 eV lower, or one with no barrier, in 6, where barriers averaged 1.0 eV. Six slower ones hadn't ended, and neither search can find a mechanism that wasn't among its routes.", "On our structures, mostly of non-metals, VASP's single points repeated 133 of r²SCAN+rVV10's barriers to 0.008 eV on average (1% of their mean size), and 159 reaction energies to 0.012 eV (1%). A finer k-mesh moved such values by under 0.01 eV on average (under 1%), and by 0.17 eV at most.", "Energies are electronic ones, extrapolated to no smearing, with no zero-point, thermal or entropy terms and no spin–orbit coupling. They hold for this slab and coverage, and the slab's size wasn't varied for this case."], "doubts": ["Some of these results are doubtful; see the notes after them."], "reacting_bonds": {"site_and_mechanism": "SiH₂CH₃ goes to the Sn atom and H to the Si atom", "bonds_to_form": ["Si145–Sn12", "H150–Si11"], "bonds_to_break": ["Si145–H150"]}, "outcome": "One saddle was found on the path. After that the atoms had to be dragged into the product's bonding, and fell out of it when they were let go, so the path's end is no minimum.", "values": [{"quantity": "barrier, for a part of the step", "definition": "The energy of the saddle less that of the path's start.", "eV": {"r²SCAN+rVV10": 0.27, "HSE06-D3(BJ)": 0.28, "rev-vdW-DF2": 0.28, "RPBE": 0.33}, "agreement": "The slab's 3 methods with dispersion span 0.01 eV, or 4% of r²SCAN+rVV10's value.", "zero_point_term_to_add_eV": {"r²SCAN+rVV10": -0.04}}, {"quantity": "saddle's energy from the gas, for a part of the step", "definition": "The energy of the saddle less that of the reactants apart. It's negative where the saddle lies below the gas's level.", "eV": {"r²SCAN+rVV10": -0.37, "HSE06-D3(BJ)": -0.45, "rev-vdW-DF2": -0.28, "RPBE": 0.25}, "agreement": "The slab's 3 methods with dispersion agree on the sign, and span 0.17 eV, or 46% of r²SCAN+rVV10's value. RPBE, without dispersion, has the opposite sign to r²SCAN+rVV10.", "zero_point_term_to_add_eV": {"r²SCAN+rVV10": -0.01}}, {"quantity": "adsorption energy", "definition": "The energy of the path's start less that of the reactants apart. It's negative where the gas binds, before it reacts. Only places near the reacting sites were searched.", "eV": {"r²SCAN+rVV10": -0.64, "HSE06-D3(BJ)": -0.73, "rev-vdW-DF2": -0.56, "RPBE": -0.08}, "agreement": "The slab's 3 methods with dispersion agree on the sign, and span 0.17 eV, or 27% of r²SCAN+rVV10's value. RPBE, without dispersion, has the same sign as r²SCAN+rVV10.", "zero_point_term_to_add_eV": {"r²SCAN+rVV10": 0.03}}, {"quantity": "reaction energy to the lowest product found", "definition": "The same equation's energy, to the lowest product of a separate search over sites and conformers, which a learned potential proposed and DFT relaxed. No path to that product was calculated. This case's series take this value. Its route or site, before it relaxed: SiH₂CH₃ goes to the Sn atom and H to the Si atom. In it Si11 is bonded to H150, Si27, Si23 and Sn12; Sn12 is bonded to Si145, Si28, Si24 and Si11; Si145 is bonded to H152, H151, C146 and Sn12; H150 is bonded to Si11.", "eV": {"r²SCAN+rVV10": -1.76, "HSE06-D3(BJ)": -1.84, "rev-vdW-DF2": -1.47, "RPBE": -0.99}, "agreement": "The slab's 3 methods with dispersion agree on the sign, and span 0.37 eV, or 21% of r²SCAN+rVV10's value. RPBE, without dispersion, has the same sign as r²SCAN+rVV10."}], "notes": ["Where two minima follow each other on the path, the saddle between them wasn't located. They can differ in conformation or in bonding.", "No rate is given, since the barrier or the vibrations that were calculated don't support one.", "HSE06-D3(BJ)'s values are less sure, since the program warned of the surface before the step, the path's start, the saddle and intermediate 1 (dispersion reference change)."], "states": {"about": "All of these are r²SCAN+rVV10's, unless a key names another method. An atom's number is its place in the cell, and a bonded neighbour is any atom within about 1.3 times the sum of the covalent radii, which at a saddle can be a mere contact. Energies count from the surface before the step, with any arriving gas far away. An imaginary wavenumber is from DFT's curvature along a direction that the optimiser's model gave, so its size is a lower limit. Stiff vibrations are the harmonic ones above 1300 cm⁻¹, of the atoms around the reacting bonds alone. Bader's charges are left out where their basins were doubtful, and on a slab with covalent bonds between like atoms, where their signs can mislead. Löwdin's are on another scale, and are too positive by the electrons that their orbitals miss, as their mean shows. A slab's gap and edges are those of the whole thin slab at its k-points, surface states and underside included, so they aren't the material's own. Those points omit Γ, so they can overstate even the slab's gap, and serve only to compare states. Where a molecule has no bound empty level, its LUMO is a state of its box. The dipole is the whole cell's, and is positive where its positive end is on top.", "in_order": [{"state": "the surface before the step", "is": "a minimum", "bonded_neighbours_Å": {"Si11": "Si23 2.32, Si27 2.32, Sn12 2.68", "Sn12": "Si24 2.68, Si28 2.68, Si11 2.68"}, "loewdin_charges_e": {"Si11": 0.2, "Sn12": 0.04, "mean of all atoms": 0.04}, "gap_eV": {"r²SCAN+rVV10": 0.61, "HSE06-D3(BJ)": 0.98}, "band_edges_from_the_vacuum_eV": {"r²SCAN+rVV10": {"highest_filled": -5.31, "lowest_empty": -4.7}, "HSE06-D3(BJ)": {"highest_filled": -5.47, "lowest_empty": -4.48}}, "dipole_e_Å": -0.27}, {"state": "the arriving gas", "is": "a molecule of SiCH₆", "lengths_Å": {"Si145–H150": 1.48}, "stiff_vibrations_per_cm": [1457, 1458, 2216, 2217, 2221, 3039, 3117, 3118], "bonded_neighbours_Å": {"Si145": "H152 1.48, H151 1.48, H150 1.48, C146 1.87", "H150": "Si145 1.48"}, "loewdin_charges_e": {"Si145": 0.74, "H150": -0.1, "mean of all atoms": 0.04}, "homo_lumo_gap_eV": {"r²SCAN+rVV10": 8.06, "HSE06-D3(BJ)": 8.33}}, {"state": "the path's start", "is": "a minimum", "energy_eV": -0.64, "lengths_Å": {"Si145–Sn12": 3.98, "H150–Si11": 1.73, "Si145–H150": 1.57}, "stiff_vibrations_per_cm": [1436, 1439, 1804, 2253, 2277, 3028, 3109, 3127], "bonded_neighbours_Å": {"Si11": "H150 1.73, Si23 2.34, Si27 2.35, Sn12 2.71", "Sn12": "Si28 2.68, Si24 2.68, Si11 2.71", "Si145": "H152 1.47, H151 1.48, H150 1.57, C146 1.85", "H150": "Si145 1.57, Si11 1.73"}, "loewdin_charges_e": {"Si11": 0.17, "Sn12": 0.0, "Si145": 0.85, "H150": -0.09, "mean of all atoms": 0.04}, "gap_eV": {"r²SCAN+rVV10": 0.63, "HSE06-D3(BJ)": 1.01}, "dipole_e_Å": 0.27}, {"state": "the saddle", "is": "a saddle", "energy_eV": -0.37, "lengths_Å": {"Si145–Sn12": 3.36, "H150–Si11": 1.55, "Si145–H150": 1.98}, "angles_deg": {"H150–Si145–Sn12": 92, "Si145–H150–Si11": 89}, "imaginary_wavenumber_per_cm": 225, "stiff_vibrations_per_cm": [1438, 1444, 1924, 2186, 2237, 3019, 3100, 3111], "bonded_neighbours_Å": {"Si11": "H150 1.55, Si23 2.34, Si27 2.38, Si145 2.49, Sn12 2.90", "Sn12": "Si28 2.69, Si24 2.71, Si11 2.90", "Si145": "H151 1.48, H152 1.49, C146 1.86, Si11 2.49", "H150": "Si11 1.55"}, "loewdin_charges_e": {"Si11": 0.01, "Sn12": 0.13, "Si145": 0.76, "H150": 0.01, "mean of all atoms": 0.04}, "gap_eV": {"r²SCAN+rVV10": 0.64, "HSE06-D3(BJ)": 1.02}, "dipole_e_Å": 0.07}, {"state": "intermediate 1", "is": "a minimum", "energy_eV": -0.65, "lengths_Å": {"Si145–Sn12": 3.5, "H150–Si11": 1.51, "Si145–H150": 3.01}, "stiff_vibrations_per_cm": [1446, 1449, 2005, 2188, 2193, 3028, 3107, 3112], "bonded_neighbours_Å": {"Si11": "H150 1.51, Si145 2.36, Si23 2.37, Si27 2.37", "Sn12": "Si28 2.62, Si24 2.63", "Si145": "H152 1.49, H151 1.49, C146 1.87, Si11 2.36", "H150": "Si11 1.51"}, "loewdin_charges_e": {"Si11": 0.04, "Sn12": 0.31, "Si145": 0.6, "H150": -0.08, "mean of all atoms": 0.04}, "gap_eV": {"r²SCAN+rVV10": 0.63, "HSE06-D3(BJ)": 1.0}, "dipole_e_Å": -0.05, "other_bonds_since_the_reactants": "Si11–Si145 formed, and Si11–Sn12 parted"}, {"state": "the path's end", "is": "no minimum, but the point to which the atoms were dragged", "energy_eV": -0.57, "lengths_Å": {"Si145–Sn12": 3.13, "H150–Si11": 1.51, "Si145–H150": 3.03}, "other_bonds_since_the_reactants": "Si11–Si145 formed"}]}, "structures": {"about": "Positions in Å of the reacting groups and the atoms that hold them, with the vacuum along +z. The slab is periodic in its plane, so two bonded atoms may be printed a cell apart. The minima and saddles are r²SCAN+rVV10's.", "the path's start": "Si11 8.44 7.68 14.79; Sn12 11.00 7.71 15.68; Si23 7.79 5.67 13.78; Si24 11.44 5.83 13.81; Si27 7.78 9.70 13.78; Si28 11.44 9.57 13.80; Si145 7.55 7.26 17.62; C146 5.87 6.66 18.11; H147 5.89 6.33 19.15; H148 5.12 7.45 18.00; H149 5.57 5.82 17.49; H150 7.36 7.76 16.15; H151 8.03 8.47 18.32; H152 8.58 6.19 17.60", "the saddle": "Si11 8.17 7.66 14.89; Sn12 10.95 7.77 15.67; Si23 7.76 5.64 13.76; Si24 11.40 5.85 13.82; Si27 7.84 9.72 13.77; Si28 11.43 9.60 13.76; Si145 8.10 7.15 17.33; C146 6.49 6.35 17.81; H147 6.55 6.00 18.85; H148 5.65 7.04 17.72; H149 6.30 5.48 17.18; H150 7.00 7.90 15.88; H151 8.34 8.46 17.98; H152 9.22 6.21 17.62"}, "notes_on_the_results": {"doubts": ["The program warned of the lowest product in HSE06-D3(BJ) (dispersion reference change)."]}, "run_times": ["relaxations with the learned potential PET-MAD and D3(BJ) (144 atoms): 56 s on 8 vCPUs (AMD EPYC).", "r²SCAN+rVV10 relaxation in our DFT code, with the learned potential PET-MAD choosing the steps, 11 runs (144 to 152 atoms): 103 to 691 s each on 16 vCPUs (AMD EPYC, Intel Xeon, Intel Xeon Platinum 8488C).", "r²SCAN+rVV10 single point in our DFT code, with a search for lower electronic states, 15 runs (144 to 152 atoms): 172 to 519 s each on 16 vCPUs (AMD EPYC, Intel Xeon).", "search for the step's paths with the learned potential PET-MAD and D3(BJ), 2 runs (152 to 166 atoms): 8,549 to 11,257 s each on 16 vCPUs (AMD EPYC).", "r²SCAN+rVV10 relaxation of a molecule in our DFT code, with the learned potential PET-MAD choosing the steps (8 atoms): 19 s on 8 vCPUs (AMD EPYC).", "r²SCAN+rVV10 single point of a molecule in our DFT code, with a search for lower electronic states (8 atoms): 18 s on 8 vCPUs (AMD EPYC).", "r²SCAN+rVV10 search for saddles and their ends in our DFT code, with the learned potential PET-MAD choosing the steps (152 atoms): 2,120 s on 16 vCPUs (AMD EPYC).", "rev-vdW-DF2 single point of a molecule in our DFT code, with a search for lower electronic states (8 atoms): 14 s on 8 vCPUs (AMD EPYC).", "RPBE single point of a molecule in our DFT code, with a search for lower electronic states (8 atoms): 9 s on 8 vCPUs (AMD EPYC).", "HSE06-D3(BJ) single point of a molecule in our DFT code, with a search for lower electronic states (8 atoms): 14 s on 8 vCPUs (AMD EPYC).", "rev-vdW-DF2 single point in our DFT code, with a search for lower electronic states, 2 runs (144 to 152 atoms): 97 to 145 s each on 16 vCPUs (AMD EPYC).", "RPBE single point in our DFT code, with a search for lower electronic states, 2 runs (144 to 152 atoms): 67 to 116 s each on 16 vCPUs (AMD EPYC).", "HSE06-D3(BJ) single point in our DFT code, with a search for lower electronic states (144 atoms): 20 s on one H200.", "rev-vdW-DF2 single points on 3 structures in our DFT code, with a search for lower electronic states (152 atoms): 272 s on 16 vCPUs (AMD EPYC).", "RPBE single points on 3 structures in our DFT code, with a search for lower electronic states (152 atoms): 264 s on 16 vCPUs (AMD EPYC).", "HSE06-D3(BJ) single points on 3 structures in our DFT code, with a search for lower electronic states (152 atoms): 71 s on one H200.", "r²SCAN+rVV10 force constants by finite differences in our DFT code (8 atoms): 98 s on 8 vCPUs (AMD EPYC).", "r²SCAN+rVV10 force constants by finite differences in our DFT code, 4 runs (144 to 152 atoms): 613 to 1,206 s each on 16 vCPUs (AMD EPYC).", "search for the lowest product with the learned potential PET-MAD and D3(BJ) (152 atoms): 586 s on 16 vCPUs (AMD EPYC).", "HSE06-D3(BJ) single point in our DFT code, with a search for lower electronic states (152 atoms): 989 s on 16 vCPUs (Intel Xeon)."]}